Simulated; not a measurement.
{"formula": "Sr3Fe2(SeO3)6", "space_group": "R-3c", "property": "band gap and magnetic moments under pressure", "method": {"name": "r²SCAN+U (U = 2.5 eV on Fe), from cells of slightly less and more volume with the shape and atoms relaxed, at 0 K", "program": "dft", "known_error": "In our tests of r²SCAN on nine mostly stiff crystals without moments, the gap's dE/d ln V was on average 1.0 eV from the measured one and its dE/dP 7 meV per GPa, though a soft crystal's error per GPa can be many times that, and those tests say nothing of a magnet's slopes."}, "notes": ["The remaining notes are on the crystal's structure and ground state.", "In our tests on oxides, the gap in r²SCAN with a U missed measured ones by 0.5 eV on average, and was about as often too wide as too narrow.", "r²SCAN+U can choose the wrong magnetic order, or give one to a crystal that really has none."], "caution": "Some of these results are doubtful; see the notes after them.", "values": {"gap_slope_with_pressure_meV_per_GPa": 4.4, "gap_slope_with_log_volume_eV": -0.22, "least_direct_gap_slope_with_log_volume_eV": -0.42, "log_moment_slope_with_log_volume": 0.0, "hydrostatic_bulk_modulus_GPa": 50.4}, "structure": {"cell": {"a": 8.823, "c": 39.382}, "sites": [["Sr", "18e", 0.4124, 0, 0.25], ["Fe", "6a", 0, 0, 0.25], ["Fe", "6b", 0, 0, 0], ["Se", "36f", 0.0019, 0.2859, 0.8043], ["O", "36f", 0.0386, 0.1973, 0.0313], ["O", "36f", 0.0619, 0.2379, 0.3882], ["O", "36f", 0.0968, 0.2141, 0.2194]], "relaxed_in": "r²SCAN+U (U = 2.5 eV on Fe)", "starting_structure": "a calculated one from the Materials Project"}, "ground_state": {"method": "r²SCAN+U", "program": "dft", "energy_above_hull_meV_per_atom": 0, "band_gap_eV": 2.56, "magnetic_order": "ferrimagnetic"}, "notes_on_the_results": {"notes": ["With 2% less and more volume (steps of 0.02 in ln V), and the shape and atoms relaxed, in the same magnetic order, the pressure changes by +1.07 and −0.95 GPa, which is a bulk modulus of 50.4 GPa. Each 1% of volume changes a by 0.16% and c by 0.68%.", "The r²SCAN+U gap changes by +4 meV when squeezed and by −5 meV when stretched, so dE/d ln V is −0.22 eV and dE/dP is 4.4 meV per GPa.", "The least direct gap changes by +7 meV when squeezed and by −10 meV when stretched, so its dE/d ln V is −0.42 eV and its dE/dP is 8.3 meV per GPa.", "The integral of the spin density's size, which is 0.34 μB per atom, changes by −0.01% when squeezed and by +0.01% when stretched, so d ln m/d ln V is 0.00.", "A slope of under 1 eV in the volume is within the method's error, so even its sign is unsure.", "The remaining notes are on the crystal's structure and ground state.", "Its opposed Fe moments are equal, as in an antiferromagnet, and it counts as ferrimagnetic only because no symmetry relates their sites."]}, "run_times": {"this_property": ["r²SCAN+U relaxation in a fixed cell, 5 runs (58 atoms, 49 k-points, spin-polarised): from 40 s (2 steps) to 96 s (6 steps) on 16 vCPUs (AMD EPYC), summing to 5.4 min.", "r²SCAN+U single point with band energies, 3 runs (58 atoms, 49 k-points, spin-polarised): from 61 s (bands at 25 k-points) to 72 s (bands at 24 k-points) on 16 vCPUs (AMD EPYC), summing to 3.3 min.", "Together these used 2.3 vCPU-hours."]}}